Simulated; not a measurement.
{"formula": "C13H14N4S", "space_group": "Pc", "property": "electric field gradients and quadrupole couplings", "method": {"name": "r²SCAN+rVV10", "program": "dft", "known_error": "In our tests on 74 crystals, 83 quadrupole couplings of various elements lay typically 10% from the measured ones, and within 25% four times in five, though small ones can be far off."}, "notes": ["The gradients are for atoms at rest. Vzz is the tensor's principal value of largest size. A coupling is the size of eQVzz/h, for the isotope's tabulated quadrupole moment Q (Stone, IAEA, INDC(NDS)-0833, 2021). A site's number counts its element's sites in the structure's order.", "Our tests had no ²H, and no ¹⁴N in a molecule. Where water or a CH₃, NH₃ or NH₄ group turns, a measured coupling is an average, and can be far smaller.", "The remaining notes are on the crystal's structure and ground state.", "In a crystal of molecules, the gap in r²SCAN+rVV10 was typically 35 to 45% narrower than by G₀W₀ in our tests."], "structure": {"cell": {"a": 6.831, "b": 9.074, "c": 10.373, "beta": 108.58}, "sites": [["C", "2a", 0, 0.0042, 0], ["C", "2a", 0.0675, 0.2425, 0.4253], ["C", "2a", 0.1461, 0.4785, 0.335], ["C", "2a", 0.2323, 0.3549, 0.0395], ["C", "2a", 0.2987, 0.4408, 0.9508], ["C", "2a", 0.4109, 0.1565, 0.7563], ["C", "2a", 0.5104, 0.4472, 0.9723], ["C", "2a", 0.5606, 0.2856, 0.1624], ["C", "2a", 0.5834, 0.2097, 0.7278], ["C", "2a", 0.6108, 0.013, 0.93], ["C", "2a", 0.643, 0.3689, 0.0798], ["C", "2a", 0.7772, 0.1596, 0.8052], ["C", "2a", 0.7934, 0.06, 0.9103], ["H", "2a", -0.0106, 0.4859, 0.8258], ["H", "2a", 0.0681, 0.3487, 0.026], ["H", "2a", 0.1068, 0.0956, 0.0367], ["H", "2a", 0.1747, 0.494, 0.7401], ["H", "2a", 0.2044, 0.0492, 0.3903], ["H", "2a", 0.2349, 0.2662, 0.2914], ["H", "2a", 0.2574, 0.195, 0.6985], ["H", "2a", 0.5716, 0.5129, 0.9065], ["H", "2a", 0.5657, 0.2889, 0.6465], ["H", "2a", 0.617, 0.0656, 0.5102], ["H", "2a", 0.6596, 0.2234, 0.2478], ["H", "2a", 0.8085, 0.3724, 0.0997], ["H", "2a", 0.9143, 0.1981, 0.7837], ["H", "2a", 0.9798, 0.052, 0.5879], ["N", "2a", 0.0982, 0.0958, 0.4302], ["N", "2a", 0.1578, 0.3192, 0.3483], ["N", "2a", 0.358, 0.2785, 0.1433], ["N", "2a", 0.423, 0.0586, 0.8548], ["S", "2a", 0.9244, 0.3266, 0.5107]], "relaxed_in": "r²SCAN+rVV10", "starting_structure": "a measured one from the Crystallography Open Database"}, "values": {"sites": {"C1": {"Vzz_1e21_V_per_m2": 2.97, "asymmetry": 0.59}, "C2": {"Vzz_1e21_V_per_m2": 2.6, "asymmetry": 0.47}, "C3": {"Vzz_1e21_V_per_m2": 2.95, "asymmetry": 0.52}, "C4": {"Vzz_1e21_V_per_m2": 2.79, "asymmetry": 0.54}, "C5": {"Vzz_1e21_V_per_m2": 2.83, "asymmetry": 0.3}, "C6": {"Vzz_1e21_V_per_m2": 3.12, "asymmetry": 0.64}, "C7": {"Vzz_1e21_V_per_m2": 3.78, "asymmetry": 0.03}, "C8": {"Vzz_1e21_V_per_m2": 3.12, "asymmetry": 0.63}, "C9": {"Vzz_1e21_V_per_m2": 2.99, "asymmetry": 0.1}, "C10": {"Vzz_1e21_V_per_m2": 3.01, "asymmetry": 0.57}, "C11": {"Vzz_1e21_V_per_m2": 2.96, "asymmetry": 0.13}, "C12": {"Vzz_1e21_V_per_m2": 3.59, "asymmetry": 0.12}, "C13": {"Vzz_1e21_V_per_m2": 2.82, "asymmetry": 0.29}, "H1": {"Vzz_1e21_V_per_m2": 2.66, "asymmetry": 0.08, "isotope": "2H", "quadrupole_coupling_size_MHz": 0.184, "highest_NQR_line_MHz": 0.142}, "H2": {"Vzz_1e21_V_per_m2": 2.8, "asymmetry": 0.08, "isotope": "2H", "quadrupole_coupling_size_MHz": 0.194, "highest_NQR_line_MHz": 0.149}, "H3": {"Vzz_1e21_V_per_m2": 2.68, "asymmetry": 0.07, "isotope": "2H", "quadrupole_coupling_size_MHz": 0.185, "highest_NQR_line_MHz": 0.142}, "H4": {"Vzz_1e21_V_per_m2": 2.65, "asymmetry": 0.07, "isotope": "2H", "quadrupole_coupling_size_MHz": 0.183, "highest_NQR_line_MHz": 0.141}, "H5": {"Vzz_1e21_V_per_m2": 2.66, "asymmetry": 0.24, "isotope": "2H", "quadrupole_coupling_size_MHz": 0.184, "highest_NQR_line_MHz": 0.149}, "H6": {"Vzz_1e21_V_per_m2": 2.92, "asymmetry": 0.21, "isotope": "2H", "quadrupole_coupling_size_MHz": 0.202, "highest_NQR_line_MHz": 0.162}, "H7": {"Vzz_1e21_V_per_m2": 2.7, "asymmetry": 0.07, "isotope": "2H", "quadrupole_coupling_size_MHz": 0.187, "highest_NQR_line_MHz": 0.144}, "H8": {"Vzz_1e21_V_per_m2": 2.77, "asymmetry": 0.04, "isotope": "2H", "quadrupole_coupling_size_MHz": 0.192, "highest_NQR_line_MHz": 0.146}, "H9": {"Vzz_1e21_V_per_m2": 2.84, "asymmetry": 0.05, "isotope": "2H", "quadrupole_coupling_size_MHz": 0.197, "highest_NQR_line_MHz": 0.15}, "H10": {"Vzz_1e21_V_per_m2": 2.78, "asymmetry": 0.09, "isotope": "2H", "quadrupole_coupling_size_MHz": 0.192, "highest_NQR_line_MHz": 0.148}, "H11": {"Vzz_1e21_V_per_m2": 2.79, "asymmetry": 0.08, "isotope": "2H", "quadrupole_coupling_size_MHz": 0.193, "highest_NQR_line_MHz": 0.149}, "H12": {"Vzz_1e21_V_per_m2": 2.92, "asymmetry": 0.05, "isotope": "2H", "quadrupole_coupling_size_MHz": 0.202, "highest_NQR_line_MHz": 0.154}, "H13": {"Vzz_1e21_V_per_m2": 2.8, "asymmetry": 0.04, "isotope": "2H", "quadrupole_coupling_size_MHz": 0.193, "highest_NQR_line_MHz": 0.147}, "H14": {"Vzz_1e21_V_per_m2": 2.68, "asymmetry": 0.08, "isotope": "2H", "quadrupole_coupling_size_MHz": 0.185, "highest_NQR_line_MHz": 0.142}, "N1": {"Vzz_1e21_V_per_m2": -8.29, "asymmetry": 0.38, "Vzz_axis": "at 88° to the line to its nearest atom, an H", "isotope": "14N", "quadrupole_coupling_size_MHz": 4.1, "highest_NQR_line_MHz": 3.46}, "N2": {"Vzz_1e21_V_per_m2": -8.55, "asymmetry": 0.32, "Vzz_axis": "at 89° to the line to its nearest atom, an H", "isotope": "14N", "quadrupole_coupling_size_MHz": 4.23, "highest_NQR_line_MHz": 3.5}, "N3": {"Vzz_1e21_V_per_m2": -9.09, "asymmetry": 0.28, "Vzz_axis": "at 58° to its shortest bond (to C)", "isotope": "14N", "quadrupole_coupling_size_MHz": 4.49, "highest_NQR_line_MHz": 3.68}, "N4": {"Vzz_1e21_V_per_m2": -8.97, "asymmetry": 0.31, "Vzz_axis": "at 59° to its shortest bond (to C)", "isotope": "14N", "quadrupole_coupling_size_MHz": 4.44, "highest_NQR_line_MHz": 3.67}, "S": {"Vzz_1e21_V_per_m2": 21.1, "asymmetry": 0.68, "isotope": "33S", "quadrupole_coupling_size_MHz": 35.4, "highest_NQR_line_MHz": 19.0}}}, "ground_state": {"method": "r²SCAN+rVV10", "program": "dft", "energy_above_hull_meV_per_atom": 192, "magnetic_order": "none"}, "notes_on_the_results": {"notes": ["By Löwdin's projections, N2's p orbital along the axis of Vzz holds 1.63 electrons, and the two across it 1.22 each on average; N3's p orbital along the axis of Vzz holds 1.60 electrons, and the two across it 1.16 each on average; N4's p orbital along the axis of Vzz holds 1.59 electrons, and the two across it 1.16 each on average. These counts move charge from anions to cations, so they compare only between sites with like neighbours, and to about 0.03 electron. In our tests such counts followed large changes of a gradient, but not always those of about 10%."]}, "run_times": {"this_property": ["r²SCAN+rVV10 single point with electric field gradients (64 atoms, 60 k-points): 47 s on 16 vCPUs (Intel Xeon).", "r²SCAN+rVV10 single point (64 atoms, 60 k-points): 34 s on 16 vCPUs (AMD EPYC).", "Together these used 22 vCPU-minutes."]}}